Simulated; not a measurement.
{"formula": "Li2In", "space_group": "Cmcm", "property": "plasma frequency and Fermi velocity", "method": {"name": "r²SCAN", "program": "The DFT code and BoltzTraP2 26.3.1", "known_error": "In our tests on 28 metals, its plasma frequencies missed the measured ones by 13% in the median and were mostly too high, most of all in the magnets Fe and FeSn, at 1.7 and 2.6 times the measured."}, "notes": ["BoltzTraP2 interpolated the bands from 763 irreducible k-points. The sums over the Fermi surface are at 300 K, without spin–orbit coupling. The plasma frequency is Drude's, unscreened. All electrons are taken to have one mean free path λ, which isn't calculated. Correlations that make electrons heavier are left out."], "caution": "The crystal's structure or ground state is in some doubt; see the notes after the results.", "structure": {"cell": {"a": 4.736, "b": 9.968, "c": 4.724}, "sites": [["Li", "4c", 0, 0.0895, 0.25], ["Li", "4c", 0, 0.7422, 0.25], ["In", "4c", 0, 0.4132, 0.25]], "relaxed_in": "r²SCAN", "starting_structure": "a calculated one from the Materials Project"}, "values": {"plasma_frequency_eV": 5.36, "rms_fermi_velocity_1e5_m_per_s": 8.94, "resistivity_times_mean_free_path_1e-16_ohm_m2": 16.1, "lowest_plasma_frequency_eV": 4.26, "highest_plasma_frequency_eV": 6.18, "resistivity_times_mean_free_path_along_best_axis_1e-16_ohm_m2": 12.3, "resistivity_times_mean_free_path_along_worst_axis_1e-16_ohm_m2": 23.6}, "ground_state": {"method": "r²SCAN", "program": "dft", "energy_above_hull_meV_per_atom": 0, "magnetic_order": "none"}, "notes_on_the_results": {"notes": ["The plasma frequency is 6.18 eV along c, 5.45 along a and 4.26 along b, with a root mean square of 5.36. On their own k-mesh, these sums have 0.26 states per eV and atom at the Fermi level.", "The resistivity times λ is 12.3 × 10⁻¹⁶ Ω m² along c, 15.9 along a and 23.6 along b, with a harmonic mean of 16.1.", "The remaining notes are on the crystal's structure and ground state.", "Learned potentials relaxed some other structures of this formula and put them higher, and DFT didn't calculate them, so one may still be lower."]}, "run_times": {"this_property": ["r²SCAN single point with band energies (6 atoms, 420 k-points, bands at 125 k-points): 11 s on 4 vCPUs (AMD EPYC).", "r²SCAN single point with band energies, 4 runs (6 atoms, 420 k-points): from 5 s (bands at 320 k-points) to 7 s (bands at 308 k-points) on 16 vCPUs (AMD EPYC), summing to 24 s.", "BoltzTraP2, band interpolation and Boltzmann transport, 3 runs (6 atoms, 4 bands): from 7 s (125 irreducible k-points) to 11 s (763 irreducible k-points) on 4 vCPUs (AMD EPYC), summing to 25 s.", "Together these used 8.8 vCPU-minutes."]}}